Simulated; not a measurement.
{"formula": "ZrO2", "space_group": "Pnma", "property": "refractive index and optical absorption", "method": {"name": "r²SCAN by independent particles, moved to HSE06's gap, without excitons, local fields, phonons or spin–orbit coupling", "program": "dft", "known_error": "In our tests on 54 crystals with direct gaps over 1.2 eV, it missed the refractive index measured below the gap by 3% on average, while Abbe numbers were about a quarter too high, and absorption near the edge was often only half the measured."}, "notes": ["The remaining notes are on the crystal's structure and ground state.", "The gap in r²SCAN is typically 20 to 30% too narrow, by our tests."], "values": {"refractive_index_at_long_wavelengths": 2.1, "electronic_permittivity": 4.42, "refractive_index_at_589_nm": 2.14, "refractive_index_at_589_nm_by_polarisation": {"along a": 2.11, "along b": 2.19, "along c": 2.12}, "birefringence_at_long_wavelengths": 0.071, "birefringence_at_589_nm": 0.077, "abbe_number": 42, "onset_of_direct_absorption_at_1_per_μm_eV": 6.19, "onset_above_band_gap_eV": 0.38, "onset_of_direct_absorption_at_10_per_μm_eV": 6.33, "direct_absorption_at_589_nm_per_μm": 0, "efficiency_of_an_ideal_solar_cell_0.5_μm_thick_by_direct_absorption_percent": 0.0}, "measured": ["Measured on ZrO2 (phase not stated): electronic permittivity 4.8 (refractive index squared).", "Measured on ZrO2 (tetragonal, P42/nmc): electronic permittivity 4.9 (orientation average).", "Measured on ZrO2 (phase not stated): refractive index 2.19.", "Measured on ZrO2 (phase not stated): refractive index 2.05.", "Measured on ZrO2 (phase not stated): refractive index 2.19 (average index).", "Measured on ZrO2 (phase not stated): refractive index 2.2 (average index).", "Measured on ZrO2 (cubic, Fm-3m): refractive index 2.18 (at 589 nm, cubic zirconia).", "Measured on ZrO2 (phase not stated): refractive index 2.1 (at 633 nm).", "Measured on ZrO2 (phase not stated): size of the birefringence 0.07."], "structure": {"cell": {"a": 10.593, "b": 3.491, "c": 3.836}, "sites": [["Zr", "4c", 0.134, 0.25, 0.086], ["O", "4c", 0.2173, 0.25, 0.595], ["O", "4c", 0.4604, 0.25, 0.7077]], "relaxed_in": "r²SCAN", "starting_structure": "a calculated one from the Open Quantum Materials Database"}, "ground_state": {"method": "r²SCAN", "program": "dft", "energy_above_hull_meV_per_atom": 21, "magnetic_order": "none"}, "notes_on_the_results": {"notes": ["Every transition is moved up by 1.10 eV, which makes the least direct gap 5.80 eV, as in HSE06. That is also its band gap.", "The transition across r²SCAN's least direct gap, at Γ, is forbidden or nearly so: its Kane energy 2|p|²/m is under 0.01 eV. The first transition at that point whose mean Kane energy is 1 eV or more lies 0.42 eV higher.", "Direct absorption that is under 1 per μm, but can still matter in a thick piece, begins at the least direct gap of 5.80 eV.", "Some polarisation reaches 1 per μm at 6.17 eV, and at 6.27 eV all of them do, a spread of 0.10 eV. By axis, it is first reached at 6.27 eV along a, 6.17 eV along b and 6.23 eV along c.", "Up to 13 eV, the mean ε₂, smoothed, has peaks of 7.1 at 7.8 eV and 8.6 at 10.4 eV.", "The onsets share the error of HSE06's gap. In our tests on crystals other than halides to which it gave 4 to 6 eV, HSE06 missed 14 measured band gaps by 0.4 eV on average, nearly always too narrow, and 28 edges of absorption by as much, either way.", "The remaining notes are on the crystal's structure and ground state.", "The crystal lies 21 meV per atom above another structure of this formula, a measured one (COD 2300296) in space group P2_1/c."]}, "run_times": {"this_property": ["HSE06 single point with band energies (12 atoms, 36 k-points, bands at 6 k-points): 14 s on 16 vCPUs (AMD EPYC).", "r²SCAN single point with independent-particle optics, 2 runs (12 atoms, 120 k-points): 13 s (1 k-point for the optics, 42 empty bands) and 2.6 min (53 empty bands) on 4 vCPUs (AMD EPYC).", "Together these used 15 vCPU-minutes."]}}